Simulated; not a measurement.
{"material": "Pb(001) on PtSi(011) (MnP structure)", "family": "metal films on silicides and a germanide", "design": {"metal": "Pb(001)", "substrate": "PtSi(011)"}, "interface": "Pb(001) on PtSi(011) (MnP structure)", "metal_structure": "fcc", "model": "A clean film on a clean face, at 0 K. It is strained to a common cell with at least six of its atoms to a layer, and never to a smaller one or a multiple of that, even where the two lattices match, so it usually meets the face at many different sites. The work of adhesion is the work to part them, or twice the metal's surface energy if that is less. The contact angle follows from it by the Young–Dupré equation.", "method": "r²SCAN+rVV10 with PAW at 450 eV, in the DFT code. The learned potential PET-MAD searched for the face's reconstruction and the film's placing, and DFT relaxed the lowest that it found, with the ceramic's lower half held and the film's outer layers rigid. There is no dipole correction. Each material's crystal and surface energy, and an insulator's band edges, were calculated once beforehand, and aren't among this design's timed runs.", "check_against_measurements": {"summary": "No measurement of wetting was found for these crystals, so the values are unchecked. On insulating oxides and halides, the same method's changes were 0.73 J/m² off, against 0.84 for predicting none.", "properties": {}}, "caution": "Some of these results are doubtful; see the notes after them.", "work_of_adhesion_J_per_m2": 0.93, "work_to_part_J_per_m2": 1.3, "work_to_part_before_sides_relax_J_per_m2": 1.63, "work_to_part_by_PET_MAD_J_per_m2": 0.95, "given_back_as_sides_relax_J_per_m2": {"film": 0.31, "ceramic": 0.02}, "contact_angle_degrees": 0, "metal_surface_energy_J_per_m2": 0.47, "ceramic_surface_energy_mean_of_both_faces_J_per_m2": 1.5, "first_layer_above_highest_ceramic_atom_angstrom": 2.21, "first_layer_to_nearest_ceramic_atom": {"Pb–Si": {"least_angstrom": 2.73, "mean_angstrom": 2.95, "film_atoms": 10, "film_atoms_near_the_least": 6, "near_means_within_angstrom": 0.35}, "Pb–Pt": {"least_angstrom": 2.94, "mean_angstrom": 3.58, "film_atoms": 10, "film_atoms_near_the_least": 4, "near_means_within_angstrom": 0.35}}, "in_the_top_angstrom_of_a_cell_of_the_bare_face": "2 Si and 2 Pt", "area_angstrom2": 116.6, "film_principal_strains": [-0.0094, -0.0404], "angle_as_laid_between_film_shortest_in_plane_bond_and_face_shortest_repeat_degrees": 0.0, "k_mesh": [4, 2, 1], "crystals": ["PtSi is indexed in Pnma, with a = 5.602 Å, b = 3.598 Å, c = 5.934 Å, as DFT relaxed it. It started from the Crystallography Open Database's entry 2106969, which PET-MAD relaxed first."], "structure_relaxed_by_PET_MAD": {"cell_angstrom": [[0.0, 6.94, 0.0], [-16.807, 0.0, 0.0], [0.0, 0.0, 29.315]], "elements": ["Si", "Si", "Si", "Si", "Si", "Si", "Pt", "Pt", "Pt", "Pt", "Pt", "Pt", "Pt", "Pt", "Pt", "Pt", "Pt", "Pt", "Si", "Si", "Si", "Si", "Si", "Si", "Si", "Si", "Si", "Si", "Si", "Si", "Pt", "Pt", "Pt", "Pt", "Pt", "Pt", "Pt", "Pt", "Pt", "Pt", "Pt", "Pt", "Si", "Si", "Si", "Si", "Si", "Si", "Si", "Si", "Si", "Si", "Si", "Si", "Pt", "Pt", "Pt", "Pt", "Pt", "Pt", "Pt", "Pt", "Pt", "Pt", "Pt", "Pt", "Si", "Si", "Si", "Si", "Si", "Si", "Pb", "Pb", "Pb", "Pb", "Pb", "Pb", "Pb", "Pb", "Pb", "Pb", "Pb", "Pb", "Pb", "Pb", "Pb", "Pb", "Pb", "Pb", "Pb", "Pb", "Pb", "Pb", "Pb", "Pb", "Pb", "Pb", "Pb", "Pb", "Pb", "Pb", "Pb", "Pb", "Pb", "Pb", "Pb", "Pb", "Pb", "Pb", "Pb", "Pb"], "positions_angstrom": [[-9.383, 2.981, 5.501], [-3.781, 2.981, 5.501], [-14.986, 2.981, 5.501], [-10.222, 6.449, 5.5], [-4.62, 6.449, 5.5], [-15.825, 6.449, 5.5], [-8.416, 5.042, 6.463], [-2.814, 5.042, 6.463], [-14.018, 5.042, 6.463], [-11.189, 1.569, 6.464], [-5.586, 1.569, 6.464], [-16.791, 1.569, 6.464], [-5.563, 4.416, 6.581], [-16.767, 4.416, 6.581], [-11.165, 4.416, 6.581], [-8.44, 0.948, 6.579], [-2.838, 0.948, 6.579], [-14.042, 0.948, 6.579], [-7.392, 2.991, 7.358], [-1.79, 2.991, 7.358], [-12.995, 2.991, 7.358], [-6.612, 6.46, 7.358], [-1.009, 6.46, 7.358], [-12.214, 6.46, 7.358], [-9.465, 4.65, 8.529], [-3.863, 4.65, 8.529], [-15.067, 4.65, 8.529], [-10.143, 1.18, 8.53], [-4.541, 1.18, 8.53], [-15.745, 1.18, 8.53], [-8.436, 6.689, 9.333], [-2.833, 6.689, 9.333], [-14.038, 6.689, 9.333], [-11.172, 3.218, 9.333], [-5.57, 3.218, 9.333], [-16.774, 3.218, 9.333], [-5.634, 6.117, 9.618], [-0.031, 6.121, 9.635], [-11.232, 6.128, 9.618], [-8.375, 2.658, 9.622], [-2.77, 2.653, 9.637], [-13.974, 2.649, 9.621], [-7.368, 4.697, 10.478], [-1.764, 4.697, 10.501], [-12.962, 4.696, 10.479], [-6.644, 1.224, 10.479], [-1.038, 1.226, 10.501], [-12.239, 1.226, 10.479], [-9.4, 6.388, 11.67], [-3.782, 6.401, 11.638], [-15.019, 6.394, 11.621], [-10.202, 2.917, 11.67], [-4.579, 2.924, 11.622], [-15.817, 2.93, 11.636], [-8.362, 1.508, 12.419], [-2.767, 1.517, 12.452], [-13.978, 1.52, 12.413], [-11.243, 4.975, 12.411], [-5.623, 4.99, 12.409], [-0.027, 4.988, 12.452], [-5.593, 0.888, 12.613], [0.008, 0.896, 12.647], [-11.211, 0.861, 12.592], [-8.39, 4.335, 12.595], [-2.8, 4.369, 12.65], [-14.008, 4.361, 12.616], [-7.421, 6.435, 13.476], [-1.799, 6.444, 13.549], [-13.043, 6.435, 13.535], [-6.556, 2.965, 13.533], [-0.992, 2.971, 13.546], [-12.179, 2.963, 13.475], [-18.244, 6.246, 16.302], [-15.236, 4.623, 15.279], [-11.513, 6.252, 15.878], [-8.163, 6.14, 16.09], [-21.333, 4.564, 15.233], [-18.223, 9.717, 16.292], [-15.111, 8.023, 15.23], [-11.487, 9.644, 16.108], [-8.141, 9.694, 15.846], [-21.22, 8.104, 15.296], [-19.953, 7.836, 18.715], [-16.424, 7.892, 18.582], [-13.124, 7.896, 18.372], [-9.737, 7.847, 18.709], [-6.406, 7.95, 18.203], [-20.027, 4.434, 18.591], [-16.5, 4.351, 18.704], [-13.237, 4.518, 18.227], [-9.895, 4.374, 18.716], [-6.515, 4.386, 18.349], [-18.238, 6.156, 21.338], [-14.876, 6.156, 21.338], [-11.515, 6.156, 21.338], [-8.154, 6.156, 21.338], [-21.599, 6.156, 21.338], [-18.238, 9.626, 21.338], [-14.876, 9.626, 21.338], [-11.515, 9.626, 21.338], [-8.154, 9.626, 21.338], [-21.599, 9.626, 21.338], [-19.918, 7.891, 23.815], [-16.557, 7.891, 23.815], [-13.196, 7.891, 23.815], [-9.834, 7.891, 23.815], [-6.473, 7.891, 23.815], [-19.918, 4.421, 23.815], [-16.557, 4.421, 23.815], [-13.196, 4.421, 23.815], [-9.834, 4.421, 23.815], [-6.473, 4.421, 23.815]]}, "structure_relaxed_by_DFT": {"cell_angstrom": [[0.0, 6.94, 0.0], [-16.807, 0.0, 0.0], [0.0, 0.0, 29.315]], "elements": ["Si", "Si", "Si", "Si", "Si", "Si", "Pt", "Pt", "Pt", "Pt", "Pt", "Pt", "Pt", "Pt", "Pt", "Pt", "Pt", "Pt", "Si", "Si", "Si", "Si", "Si", "Si", "Si", "Si", "Si", "Si", "Si", "Si", "Pt", "Pt", "Pt", "Pt", "Pt", "Pt", "Pt", "Pt", "Pt", "Pt", "Pt", "Pt", "Si", "Si", "Si", "Si", "Si", "Si", "Si", "Si", "Si", "Si", "Si", "Si", "Pt", "Pt", "Pt", "Pt", "Pt", "Pt", "Pt", "Pt", "Pt", "Pt", "Pt", "Pt", "Si", "Si", "Si", "Si", "Si", "Si", "Pb", "Pb", "Pb", "Pb", "Pb", "Pb", "Pb", "Pb", "Pb", "Pb", "Pb", "Pb", "Pb", "Pb", "Pb", "Pb", "Pb", "Pb", "Pb", "Pb", "Pb", "Pb", "Pb", "Pb", "Pb", "Pb", "Pb", "Pb", "Pb", "Pb", "Pb", "Pb", "Pb", "Pb", "Pb", "Pb", "Pb", "Pb", "Pb", "Pb"], "positions_angstrom": [[-9.383, 2.981, 5.501], [-3.781, 2.981, 5.501], [-14.986, 2.981, 5.501], [-10.222, 6.449, 5.5], [-4.62, 6.449, 5.5], [-15.825, 6.449, 5.5], [-8.416, 5.042, 6.463], [-2.814, 5.042, 6.463], [-14.018, 5.042, 6.463], [-11.189, 1.569, 6.464], [-5.586, 1.569, 6.464], [-16.791, 1.569, 6.464], [-5.563, 4.416, 6.581], [-16.767, 4.416, 6.581], [-11.165, 4.416, 6.581], [-8.44, 0.948, 6.579], [-2.838, 0.948, 6.579], [-14.042, 0.948, 6.579], [-7.392, 2.991, 7.358], [-1.79, 2.991, 7.358], [-12.995, 2.991, 7.358], [-6.612, 6.46, 7.358], [-1.009, 6.46, 7.358], [-12.214, 6.46, 7.358], [-9.465, 4.65, 8.529], [-3.863, 4.65, 8.529], [-15.067, 4.65, 8.529], [-10.143, 1.18, 8.53], [-4.541, 1.18, 8.53], [-15.745, 1.18, 8.53], [-8.436, 6.689, 9.333], [-2.833, 6.689, 9.333], [-14.038, 6.689, 9.333], [-11.172, 3.218, 9.333], [-5.57, 3.218, 9.333], [-16.774, 3.218, 9.333], [-5.633, 6.122, 9.619], [-0.034, 6.128, 9.631], [-11.237, 6.13, 9.603], [-8.371, 2.66, 9.601], [-2.768, 2.657, 9.627], [-13.975, 2.652, 9.617], [-7.364, 4.693, 10.454], [-1.756, 4.696, 10.486], [-12.95, 4.692, 10.47], [-6.659, 1.222, 10.471], [-1.048, 1.227, 10.488], [-12.246, 1.224, 10.453], [-9.399, 6.391, 11.645], [-3.788, 6.399, 11.62], [-15.011, 6.393, 11.604], [-10.214, 2.922, 11.646], [-4.602, 2.923, 11.604], [-15.826, 2.93, 11.622], [-8.364, 1.513, 12.375], [-2.771, 1.513, 12.412], [-13.981, 1.515, 12.393], [-11.247, 4.982, 12.381], [-5.632, 4.986, 12.396], [-0.035, 4.985, 12.419], [-5.589, 0.891, 12.598], [0.012, 0.899, 12.623], [-11.213, 0.875, 12.546], [-8.4, 4.345, 12.548], [-2.818, 4.366, 12.618], [-14.022, 4.36, 12.594], [-7.417, 6.437, 13.462], [-1.794, 6.441, 13.525], [-13.023, 6.426, 13.51], [-6.589, 2.958, 13.511], [-1.017, 2.971, 13.527], [-12.197, 2.965, 13.46], [-18.326, 6.28, 16.291], [-15.234, 4.698, 15.253], [-11.563, 6.313, 15.91], [-8.23, 6.208, 16.063], [-21.28, 4.581, 15.162], [-18.13, 9.747, 16.293], [-15.144, 8.048, 15.161], [-11.424, 9.698, 16.076], [-8.091, 9.775, 15.887], [-21.213, 8.174, 15.27], [-19.914, 7.832, 18.766], [-16.385, 7.881, 18.6], [-13.114, 7.94, 18.386], [-9.683, 7.9, 18.733], [-6.36, 7.941, 18.149], [-20.075, 4.401, 18.604], [-16.55, 4.37, 18.762], [-13.292, 4.482, 18.18], [-9.959, 4.429, 18.741], [-6.538, 4.468, 18.368], [-18.232, 6.157, 21.227], [-14.871, 6.157, 21.227], [-11.51, 6.157, 21.227], [-8.148, 6.157, 21.227], [-21.594, 6.157, 21.227], [-18.232, 9.627, 21.227], [-14.871, 9.627, 21.227], [-11.51, 9.627, 21.227], [-8.148, 9.627, 21.227], [-21.594, 9.627, 21.227], [-19.913, 7.892, 23.704], [-16.552, 7.892, 23.704], [-13.19, 7.892, 23.704], [-9.829, 7.892, 23.704], [-6.468, 7.892, 23.704], [-19.913, 4.422, 23.704], [-16.552, 4.422, 23.704], [-13.19, 4.422, 23.704], [-9.829, 4.422, 23.704], [-6.468, 4.422, 23.704]]}, "work_of_adhesion_is_capped": "The calculated work to part is larger than the metal's own work of cohesion, so the work of adhesion is the latter. The work to part is the interface's, and a margin of under about 0.1 J/m² doesn't settle which would break first.", "notes_on_the_results": {"warnings": ["The first layer's atoms have moved sideways against one another by 0.8 Å in rms, so that layer has turned or rearranged under the rest of the film, and the results are for that structure. In PET-MAD this placing takes 0.95 J/m² to part, against a median of 0.94 for all 16.", "Relaxed from where they part, the two sides would give 1.37 J/m². The work to part is less, since a side lies lower when it's relaxed as it was first made."]}, "run_times": ["search of a film's placings with PET-MAD (112 atoms): 89 s on 16 vCPUs (AMD EPYC).", "r²SCAN+rVV10 relaxation of a slab, 5 runs (40 to 112 atoms): 71 to 498 s each on 16 vCPUs (AMD EPYC)."]}